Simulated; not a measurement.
{"property": "segregation of a dopant, solute or vacancy to a planar fault", "host": "Cu", "host_structure": "fcc", "fault": "extrinsic stacking fault on (1 1 1)", "guest": "Ca on a site of Cu", "series": ["Guests on sites of Cu at the extrinsic stacking fault on (1 1 1) in fcc Cu"], "definition": "A segregation energy is that of the cell with the guest at a site, less that with it at the reference, 12.4 Å from the fault's middle. A negative one means that the fault binds the guest.", "method": "r²SCAN, with plane waves and PAW, in a fixed periodic cell of 156 sites, in which the faults lie 27 Å apart and the guest 8.8 Å from its images. The learned potential PET-MAD, which knows no charge, relaxed 15 starts, with the guest or its neighbours pushed off each site. r²SCAN relaxed every atom, from each ideal site, keeping each start's symmetry. The plane waves faded out smoothly about a cutoff of 450 eV, with Gaussian smearing of 0.2 eV, and energies are taken to zero width. It was relaxed on 4×4×1 k-points, and its energy is on 7×7×2. The DFT code's search for lower electronic states ran on each final structure, on the coarser mesh, and included magnetic ones. PBEsol and RPBE repeated the main sites as single points on r²SCAN's structures, at 360 and 360 eV. The structures were scaled by 0.997 for PBEsol and 1.027 for RPBE, which brings the pure host to that functional's own volume. There is no spin–orbit coupling, and no vibration or temperature. Neighbours are listed out to 3.08 Å, or to 1.22 times the nearest one's distance if that is more.", "known_errors": "No segregation energy has been checked directly. The changes that they imply in an intrinsic fault's energy missed their check against four measured alloys of Cu and Ag, with 5 to 10% of solute: all fell, as measured, but the median error was 75% (8 mJ/m²), and the three of Cu fell too far. Wider or longer cells, or denser k-meshes, moved the energies of ten substitutional solutes in nonmagnetic elemental metals by 0.005 eV (5%) on average, and at most by 0.02. Larger cells weren't tried in compounds. A search with three times the starts and no symmetry changed one of 13 cases drawn at random, none of them an interstitial, by over 0.01 eV. That was Ni in TiN, by 0.06, which can leave its site in several directions. A metal's expansion is an estimate, corrected by the finer mesh's stress and a guessed stiffness, and can differ by 0.05 Å from its relaxed structure's.", "segregation_energy_on_the_site_nearest_the_fault's_middle_eV": {"r2SCAN": -0.063, "PBEsol": -0.06, "RPBE": -0.052}, "agreement": "The methods agree on the sign. They span 0.011, or 19% of their mean size.", "sites": [{"height_ang": 0.0, "segregation_energy_eV": {"r2SCAN": -0.063, "PBEsol": -0.06, "RPBE": -0.052}, "r2SCAN": {"without_the_guest": {"stacking": "cubic", "neighbours_ang": "12 Cu at 2.529", "bader_charge_e": 0.0}, "neighbours_ang": "6 Cu at 2.645, 6 Cu at 2.683", "move_off_the_site_ang": 0.0, "bader_charge_e": 1.19, "segregation_on_the_coarser_mesh_eV": -0.045}}, {"height_ang": -2.07, "segregation_energy_eV": {"r2SCAN": -0.038, "PBEsol": -0.035, "RPBE": -0.037}, "r2SCAN": {"without_the_guest": {"stacking": "hexagonal", "neighbours_ang": "12 Cu at 2.530", "bader_charge_e": 0.0}, "neighbours_ang": "6 Cu at 2.647, 6 Cu at 2.687", "move_off_the_site_ang": 0.0, "bader_charge_e": 1.2, "segregation_on_the_coarser_mesh_eV": -0.021}}, {"height_ang": -4.14, "segregation_energy_eV": {"r2SCAN": -0.038}, "r2SCAN": {"without_the_guest": {"stacking": "cubic", "neighbours_ang": "9 Cu at 2.528, 3 Cu at 2.532", "bader_charge_e": 0.0}, "neighbours_ang": "6 Cu at 2.645, 3 Cu at 2.677, 3 Cu at 2.688", "move_off_the_site_ang": 0.01, "bader_charge_e": 1.19, "segregation_on_the_coarser_mesh_eV": -0.026}}, {"height_ang": -10.33, "segregation_energy_eV": {"r2SCAN": -0.003}, "r2SCAN": {"without_the_guest": {"stacking": "cubic", "neighbours_ang": "12 Cu at 2.528", "bader_charge_e": 0.0}, "neighbours_ang": "6 Cu at 2.645, 6 Cu at 2.683", "move_off_the_site_ang": 0.0, "bader_charge_e": 1.2, "segregation_on_the_coarser_mesh_eV": 0.001}}, {"height_ang": -12.39, "role": "the reference", "stands_at_eV": 0.0, "r2SCAN": {"without_the_guest": {"stacking": "cubic", "neighbours_ang": "12 Cu at 2.528", "bader_charge_e": 0.0}, "neighbours_ang": "6 Cu at 2.645, 6 Cu at 2.683", "move_off_the_site_ang": 0.0, "bader_charge_e": 1.2}}], "change_in_the_fault's_energy_for_each_percent_of_those_sites_mJ_per_m2": {"about": "It's an estimate for dilute guests spread at random, with no segregation. One part sums the energies on the 5 atomic planes of Cu nearest the fault, and is uncertain by about 0.7, from the reference alone. The other is from the fault's own stress, as each per cent changes the lattice by +0.42%, taken as alike along all axes.", "r2SCAN": -4.9, "its_parts": {"from_the_sites": -6.2, "from_the_lattice": 1.3}}, "relaxation_volume_at_the_reference_from_the_cell's_pressure_r2SCAN_ang3": 14.4, "clean_fault_r2SCAN": {"energy_mJ_per_m2": 52.7, "expansion_along_the_normal_ang": 0.01, "volume_for_each_site_ang3": 11.43}, "perfect_crystal_r2SCAN": {"space_group": "Fm-3m (225)", "unstrained_cell_to_which_the_indices_refer": {"a_ang": 3.576, "b_ang": 3.576, "c_ang": 3.576, "alpha": 90.0, "beta": 90.0, "gamma": 90.0}, "bulk_modulus_at_fixed_shape_and_sites_GPa": 162}, "structures_r2SCAN": {"about": "The atoms are those nearest the guest, in Å from it, with z along the fault's normal.", "cell_ang": [[7.585, -4.379, 0.0], [0.0, 8.759, 0.0], [0.0, 0.0, 26.848]], "at_a_height_of_0.0_ang": ["Ca 0.000 0.000 0.000", "Cu 1.322 2.291 0.000", "Cu 2.645 0.000 0.000", "Cu -1.322 -2.291 0.000", "Cu 1.322 -2.291 0.000", "Cu -2.645 0.000 0.000", "Cu -1.322 2.291 0.000", "Cu -1.336 -0.771 -2.195", "Cu 0.000 1.542 -2.195", "Cu -1.336 0.771 2.195", "Cu 1.336 -0.771 -2.195", "Cu 0.000 -1.542 2.195", "Cu 1.336 0.771 2.195", "Cu -2.500 -1.443 2.077", "Cu 2.500 1.443 -2.077", "Cu 2.500 -1.443 2.077", "Cu 0.000 -2.887 -2.077", "Cu 0.000 2.887 2.077", "Cu -2.500 1.443 -2.077", "Cu 0.000 0.000 -4.176", "Cu 0.000 0.000 4.176", "Cu 3.793 2.190 0.000", "Cu 0.000 4.379 0.000", "Cu 3.793 -2.190 0.000", "Cu -1.264 3.675 -2.092", "Cu -2.550 2.932 2.092", "Cu 2.550 -2.932 -2.092", "Cu 1.264 -3.675 2.092"], "at_the_reference": ["Ca 0.000 0.000 0.000", "Cu 1.322 2.291 -0.001", "Cu 2.645 0.000 -0.001", "Cu -1.322 -2.291 -0.001", "Cu 1.322 -2.291 -0.001", "Cu -2.645 0.000 -0.001", "Cu -1.322 2.291 -0.001", "Cu 1.329 0.767 -2.201", "Cu -1.329 -0.767 2.200", "Cu 1.329 -0.767 2.200", "Cu 0.000 -1.535 -2.201", "Cu 0.000 1.535 2.200", "Cu -1.329 0.767 -2.201", "Cu 2.499 1.443 2.068", "Cu -2.499 -1.443 -2.068", "Cu 0.000 -2.886 2.068", "Cu 2.499 -1.443 -2.068", "Cu -2.499 1.443 2.068", "Cu 0.000 2.886 -2.068", "Cu 3.793 2.190 -0.001", "Cu 0.000 -4.379 -0.001", "Cu -3.793 2.190 -0.001", "Cu 2.554 -2.929 2.090", "Cu -1.260 3.676 2.090", "Cu 1.260 -3.676 -2.091", "Cu -2.554 2.929 -2.091", "Cu 1.266 0.731 4.187", "Cu 0.000 -1.462 4.187", "Cu -1.266 0.731 4.187", "Cu -1.266 -0.731 -4.188"]}, "run_times": ["r²SCAN relaxation of the perfect crystal, in the DFT code (1 atoms): 12 s on 8 vCPUs (AMD EPYC).", "r²SCAN relaxation of a fault, with single points of it and of the perfect crystal, in the DFT code (13 atoms): 270 s on 16 vCPUs (AMD EPYC).", "a search of a guest's sites and forms on the learned potential PET-MAD (156 atoms): 70 s on 16 vCPUs (AMD EPYC).", "r²SCAN runs of the wide cell without a guest, in the DFT code, 2 runs (156 atoms): 162 to 492 s each on 16 vCPUs (Intel Xeon).", "r²SCAN relaxation and single point of a guest at one site, in the DFT code, 5 runs (156 atoms): 1,692 to 2,316 s each on 16 vCPUs (AMD EPYC, AMD EPYC 9755, Intel Xeon 6975P-C).", "PBEsol search for the perfect crystal's volume, in the DFT code (1 atoms): 4 s on 8 vCPUs (AMD EPYC).", "PBEsol single points on r²SCAN's structures, in the DFT code, 3 runs (156 atoms): 645 to 1,641 s each on 16 vCPUs (AMD EPYC, Intel Xeon).", "RPBE search for the perfect crystal's volume, in the DFT code (1 atoms): 6 s on 8 vCPUs (AMD EPYC).", "RPBE single points on r²SCAN's structures, in the DFT code, 3 runs (156 atoms): 290 to 1,008 s each on 16 vCPUs (AMD EPYC, AMD EPYC 9755, Intel Xeon)."]}